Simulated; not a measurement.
{"material": "Ru2Al3", "space_group": "I4/mmm (139)", "method": "Plane-wave PAW DFT in our DFT code, on a perfect, fully ordered crystal, which may really be disordered, or stable only at another pressure or temperature. The main method, r²SCAN, relaxed it at 0 K within its space group, and searched its primitive cell for a lower electronic or magnetic state. Its Fermi surface is in r²SCAN, PBEsol, LAK (the meta-GGA of Lebeda, Aschebrock and Kümmel), HSE06 and r²SCAN with spin–orbit coupling, all from that structure and any moments, with no further search. Spin–orbit coupling is left out unless it's named. The interpolated bands were cut into sheets at a row of energies, for a thermal mean at 295 K, and Chambers's formula was summed over the electrons' semiclassical orbits on them, without magnetic breakdown. Except in any section on phonons, the scattering isn't calculated. Every state is assumed to have either the same mean free path λ or the same relaxation time, whose size then cancels from the weak-field Hall coefficient.", "definitions": "The Hall tensor R is that of E = (R B) × J, and is negative for electrons. Its mean is a third of its trace. The Hall density is 1/|eR|, from that mean, and counts the carriers only for a single round pocket. ρλ is the resistivity times an equal path, and its mean is that of the mean conductivity. The Hall mobility is the size of the mean R over the mean resistivity, so in an anisotropic metal it mixes directions. It's left out where the anisotropy is extreme, or puts it above the mobility for every choice of axes. The ballistic conductance is per area of the named plane. x lies along a, y in the plane of a and b, and z at right angles to both.", "tests": "Our tests, as shares of a Hall tensor's largest component (or of 0.5e-10 m³/C, if that is more), for assumed scattering: in the main method, finer meshes and sheets moved about 4,000 metals' tensors at 0 K by a median 0.3%, about one in 100 by over 10%, and the worst by 56%. Our own sum over the triangles stands in for the orbits where the usual sheets failed, where ρλ differs over tenfold between directions, or where the tensors at 0 and 295 K lie very far apart. In PBEsol, VASP with BoltzTraP2 repeated 131 cells of up to 8 atoms within a median 2.5% for equal paths and 5% for equal times, though a tenth were over about 20% off, and the worst 73%. The finer settings moved the mean transverse magnetoresistance at 100 T nm by a median 0.3% of itself and up to 20%, where it's over 0.001%. HSE06's k-mesh is twice as coarse as the others', and neither it nor the phonons' meshes were tested.", "lab_check": "Our Hall coefficients missed their lab check, which was fixed beforehand for equal paths. In 15 nonmagnetic compounds at room temperature, two of them silicides and none an aluminide, the main method's differed from the measured ones by a median 59%, with one sign wrong, and 5 of 14 elements' signs were wrong too. For equal times the compounds' differed by 57%, with no sign wrong. With the phonons' own scattering they differed by 39%, with no sign wrong, in the 14 that gave a value. Most of the measurements are of films or were read off figures, and three doubtful ones were left out. Other studies of three of our worst misses, which we looked for only afterwards, differ from those used by up to tenfold and lie nearer to ours, so these figures may overstate our errors up to twofold.", "series": ["The Al–Ru system: Hall coefficients"], "doubts": ["Some of these results are doubtful; see the notes after them."], "with_the_phonons'_scattering": {"method": "The linearised Boltzmann equation was solved at 295 K, at each functional's own 0 K lattice and without spin–orbit coupling, with harmonic phonons and their couplings from density-functional perturbation theory. It leaves out thermal expansion, anharmonicity, defects and all other scattering. The mean free path is ρλ over the resistivity, averaged over three axes.", "by_method": {"r²SCAN": {"Hall_coefficient_1e-10_m3_C": {"field along a": 4.34, "field along c": 2.68, "mean": 3.79}, "resistivity_uohm_cm": {"along a": 6.26, "along c": 21.0, "mean": 8.17}, "mean_free_path_nm": 19.7, "Hall_mobility_cm2_V_s": 46.0, "cell_lengths_A": [3.077, 3.077, 14.286]}}, "the_resistivity's_lab_check": "This method missed its lab check. At room temperature the main method differed from the measured phonon-limited resistivities of 10 compounds by a factor of 1.6 on average (7 too low). Studies of one compound can differ by 70%. It differed from 16 less certain values, most of which include defects' resistance, by a factor of 1.9 on average (15 too low)."}, "Hall_coefficient_at_295_K_for_assumed_scattering_1e-10_m3_C": {"r²SCAN": {"equal_mean_free_paths": {"field along a": 2.93, "field along c": 3.74, "mean": 3.2}, "equal_relaxation_times": {"field along a": 3.99, "field along c": 2.96, "mean": 3.65}}, "PBEsol": {"equal_mean_free_paths": {"field along a": 2.99, "field along c": 3.72, "mean": 3.24}, "equal_relaxation_times": {"field along a": 4.12, "field along c": 2.96, "mean": 3.74}}, "LAK": {"equal_mean_free_paths": {"field along a": 2.85, "field along c": 3.82, "mean": 3.17}, "equal_relaxation_times": {"field along a": 3.87, "field along c": 3.12, "mean": 3.62}}, "HSE06": {"equal_mean_free_paths": {"field along a": 2.79, "field along c": 3.9, "mean": 3.16}, "equal_relaxation_times": {"field along a": 3.85, "field along c": 3.21, "mean": 3.63}}, "r²SCAN with spin–orbit coupling": {"equal_mean_free_paths": {"field along a": 2.92, "field along c": 3.85, "mean": 3.23}, "equal_relaxation_times": {"field along a": 3.75, "field along c": 3.34, "mean": 3.62}}}, "its_mean_for_equal_paths": {"sign": "All 5 methods with a value have it positive, though they share that assumption.", "range_across_methods_1e-10_m3_C": 0.08, "as_percent_of_their_mean_size": 2.5}, "from_that_mean": {"r²SCAN": {"sign": "as of holes", "Hall_density_1e22_per_cm3": 1.95, "Hall_density_per_atom": 0.264, "Hall_mobility_for_each_nm_of_path_cm2_V_s": 1.89}, "PBEsol": {"sign": "as of holes", "Hall_density_1e22_per_cm3": 1.93, "Hall_density_per_atom": 0.261, "Hall_mobility_for_each_nm_of_path_cm2_V_s": 1.93}, "LAK": {"sign": "as of holes", "Hall_density_1e22_per_cm3": 1.97, "Hall_density_per_atom": 0.266, "Hall_mobility_for_each_nm_of_path_cm2_V_s": 1.86}, "HSE06": {"sign": "as of holes", "Hall_density_1e22_per_cm3": 1.97, "Hall_density_per_atom": 0.267, "Hall_mobility_for_each_nm_of_path_cm2_V_s": 1.84}, "r²SCAN with spin–orbit coupling": {"sign": "as of holes", "Hall_density_1e22_per_cm3": 1.93, "Hall_density_per_atom": 0.262, "Hall_mobility_for_each_nm_of_path_cm2_V_s": 1.88}}, "by_band_in_r²SCAN_for_equal_paths": {"about": "The bands near the Fermi level, upwards in energy, but for those with next to no part. Two that a screw axis sticks together on a face of the zone count as one.", "bands": [{"percent_of_the_conductivity": 15.7, "part_of_the_mean_Hall_coefficient_1e-10_m3_C": 0.534}, {"percent_of_the_conductivity": 33.1, "part_of_the_mean_Hall_coefficient_1e-10_m3_C": 1.28}, {"percent_of_the_conductivity": 51.2, "part_of_the_mean_Hall_coefficient_1e-10_m3_C": 1.39}]}, "magnetoresistance": {"about": "The rise of the resistivity in a field, in % and to no finer than 0.001, for equal paths. It depends only on the field times the path. A mean is over fields and currents along x, y and z. These values have no lab check. In LAK the program warned that the magnetoresistance hadn't converged for some directions of the field.", "transverse_mean": {"r²SCAN": {"100 T nm": 0.7, "1000 T nm": 25.0}, "PBEsol": {"100 T nm": 0.71, "1000 T nm": 26.0}, "LAK": {"100 T nm": 0.68, "1000 T nm": 25.0}, "HSE06": {"100 T nm": 0.67, "1000 T nm": 25.0}, "r²SCAN with spin–orbit coupling": {"100 T nm": 0.47, "1000 T nm": 24.0}}, "longitudinal_mean": {"r²SCAN": {"100 T nm": 0.14, "1000 T nm": 7.2}, "PBEsol": {"100 T nm": 0.14, "1000 T nm": 7.2}, "LAK": {"100 T nm": 0.14, "1000 T nm": 7.1}, "HSE06": {"100 T nm": 0.14, "1000 T nm": 7.0}, "r²SCAN with spin–orbit coupling": {"100 T nm": 0.12, "1000 T nm": 6.9}}, "in_r²SCAN_at_100_T_nm": {"field along x": {"current along x": 0.075, "current along y": 0.11, "current along z": 1.4}, "field along y": {"current along x": 0.11, "current along y": 0.075, "current along z": 1.4}, "field along z": {"current along x": 0.59, "current along y": 0.59, "current along z": 0.28}}}, "Fermi_surface": {"r²SCAN": {"rho_lambda_1e-16_ohm_m2": {"along a": 13.7, "along c": 31.7, "mean": 16.9}, "mean_speed_1e5_m_s": 6.7, "ballistic_conductance_1e15_S_m2": {"(001)": 0.285, "(100)": 0.488, "(110)": 0.515, "(101)": 0.481, "(111)": 0.512}}, "PBEsol": {"rho_lambda_1e-16_ohm_m2": {"along a": 13.7, "along c": 31.0, "mean": 16.8}, "mean_speed_1e5_m_s": 6.31, "ballistic_conductance_1e15_S_m2": {"(001)": 0.288, "(100)": 0.492, "(110)": 0.518, "(101)": 0.485, "(111)": 0.515}}, "LAK": {"rho_lambda_1e-16_ohm_m2": {"along a": 13.8, "along c": 31.9, "mean": 17.1}, "mean_speed_1e5_m_s": 6.73, "ballistic_conductance_1e15_S_m2": {"(001)": 0.285, "(100)": 0.486, "(110)": 0.511, "(101)": 0.479, "(111)": 0.508}}, "HSE06": {"rho_lambda_1e-16_ohm_m2": {"along a": 14.0, "along c": 31.9, "mean": 17.2}, "mean_speed_1e5_m_s": 7.85, "ballistic_conductance_1e15_S_m2": {"(001)": 0.289, "(100)": 0.483, "(110)": 0.505, "(101)": 0.476, "(111)": 0.502}}, "r²SCAN with spin–orbit coupling": {"rho_lambda_1e-16_ohm_m2": {"along a": 13.8, "along c": 33.7, "mean": 17.2}, "mean_speed_1e5_m_s": 6.54, "ballistic_conductance_1e15_S_m2": {"(001)": 0.271, "(100)": 0.486, "(110)": 0.507, "(101)": 0.479, "(111)": 0.504}}}, "at_0_K": {"Hall_coefficient_1e-10_m3_C": {"r²SCAN": {"equal_mean_free_paths": {"field along a": 2.92, "field along c": 3.73, "mean": 3.19}, "equal_relaxation_times": {"field along a": 3.97, "field along c": 2.95, "mean": 3.63}}}, "largest_change_of_a_component_with_finer_meshes_and_sheets_in_r²SCAN": {"equal_mean_free_paths": {"1e-10_m3_C": 0.007, "percent_of_the_largest_component": 0.2}, "equal_relaxation_times": {"1e-10_m3_C": 0.005, "percent_of_the_largest_component": 0.1}}}, "copper_calculated_likewise": {"Hall_coefficient_at_295_K_1e-10_m3_C": {"with_the_phonons'_scattering": {"r²SCAN": -0.399, "PBEsol": -0.389, "RPBE": -0.477}, "equal_mean_free_paths": {"r²SCAN": -0.357, "PBEsol": -0.358, "LAK": -0.35, "HSE06": -0.375}, "equal_relaxation_times": {"r²SCAN": -0.452, "PBEsol": -0.453, "LAK": -0.444, "HSE06": -0.472}}, "transverse_magnetoresistance_at_100_T_nm_percent": {"r²SCAN": 0.027, "PBEsol": 0.027, "LAK": 0.027, "HSE06": 0.028}}, "structure_in_r²SCAN": {"conventional_cell": {"lengths_A": [3.0771, 3.0771, 14.286], "angles_deg": [90.0, 90.0, 90.0]}, "primitive_vectors_A": [[-1.5385, 1.5385, 7.143], [1.5385, -1.5385, 7.143], [1.5385, 1.5385, -7.143]], "fractional_sites": [["Al", 0.0, 0.0, 0.0], ["Al", 0.8061, 0.8061, 0.0], ["Al", 0.1939, 0.1939, 0.0], ["Ru", 0.6058, 0.6058, 0.0], ["Ru", 0.3942, 0.3942, 0.0]]}, "notes_on_the_results": {"doubts": ["In HSE06 the program warned of a possible lower state, with a gap or unpaired spins, though true metals can get that warning too. None was searched for.", "In r²SCAN its ρλ differs 2.3-fold between directions, so a polycrystal's Hall coefficient can lie far from this mean."]}, "run_times": ["r²SCAN relaxation of the crystal, with a search for lower electronic states, in our DFT code (5 atoms): 449 s on 16 vCPUs (AMD EPYC).", "r²SCAN Fermi sheets at 295 K, with their orbits in a magnetic field, in our DFT code (5 atoms): 232 s on 16 vCPUs (Intel Xeon).", "r²SCAN Fermi sheets at 0 K, with their orbits in a magnetic field, in our DFT code, 2 runs (5 atoms): 28 to 90 s each on 16 vCPUs (Intel Xeon).", "PBEsol Fermi sheets at 295 K, with their orbits in a magnetic field, in our DFT code (5 atoms): 48 s on 16 vCPUs (Intel Xeon).", "LAK Fermi sheets at 295 K, with their orbits in a magnetic field, in our DFT code (5 atoms): 147 s on 16 vCPUs (Intel Xeon).", "HSE06 Fermi sheets at 295 K, with their orbits in a magnetic field, in our DFT code (5 atoms): 93 s on 16 vCPUs (AMD EPYC).", "r²SCAN with spin–orbit coupling Fermi sheets at 295 K, with their orbits in a magnetic field, in our DFT code (5 atoms): 160 s on 16 vCPUs (Intel Xeon).", "r²SCAN phonons and their Hall coefficient, in our DFT code (5 atoms): 2,898 s on 32 vCPUs (Intel Xeon)."]}